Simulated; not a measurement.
{"formula": "MgCuAu6", "space_group": "P4/mmm", "property": "relaxed structure and formation energy", "method": {"name": "r²SCAN", "program": "our DFT code", "known_error": "On alloys and other crystals with few anions or none in our tests, it missed measured formation enthalpies by 0.05 eV per atom and volumes by 1.5% on average. Its competing phases and elements may have used any of our builds. Put on one zero, their energies agreed within 0.13 meV per atom in nine of ten, but about one magnetic run in fifty ended in another state."}, "notes": ["A learned potential took the relaxation's first steps, and DFT finished it. No distortion of lower symmetry was looked for, except any that an order of spins or orbitals brings, so the crystal may be unstable against one.", "The values with spin–orbit coupling rest on a further run, with no atom moved. All the others leave it out. In our tests on six compounds, our DFT code and VASP differed by 0.01 eV per atom on average in the coupling's effect on the formation energy.", "The hull is built from a list of measured and predicted phases of these elements, in the same method. Most of those were relaxed by a learned potential and then loosely by DFT, which in a few left the potential's cell as it was.", "In our tests the cohesive energies of 22 transition metals missed by 0.4 eV per atom on average, and a compound carries its elements' errors in proportion.", "The states at the Fermi level are averaged over about 0.1 eV.", "A label such as Au1 counts that element's sites, in the structure's order.", "The formation energy is relative to hcp Mg, fcc Cu and fcc Au.", "Our list of phases has no other structure of this formula, so none was compared."], "values": {"formation_energy_eV_per_atom": -0.207, "energy_above_hull_meV_per_atom": 18, "cohesive_energy_eV_per_atom": 3.47, "band_gap_eV": 0.0, "states_at_fermi_level_per_eV_per_atom": 0.31, "unenhanced_sommerfeld_coefficient_mJ_per_K2_per_mol_of_atoms": 0.73, "density_g_per_cm3": 15.8, "volume_Å3_per_atom": 16.68, "magnetic_order": "none", "formation_energy_with_spin_orbit_eV_per_atom": -0.217, "band_gap_with_spin_orbit_eV": 0.0, "states_at_fermi_level_with_spin_orbit_per_eV_per_atom": 0.32, "dimensions_of_bonding": 3, "is_polar": false, "nearest_neighbours_Å": {"Au–Au": 2.84, "Cu–Au": 2.84, "Mg–Au": 2.86}, "neighbours": {"Mg": "12 Au (4 at 2.86 and 8 at 2.90 Å) [cuboctahedron]", "Cu": "12 Au (8 at 2.84 and 4 at 2.86 Å) [cuboctahedron]", "Au1": "4 Mg at 2.86 Å and 8 Au at 2.90 Å [cuboctahedron]", "Au2": "8 Au at 2.84 Å and 4 Cu at 2.86 Å [cuboctahedron]", "Au3": "2 Cu at 2.84 Å, 8 Au (2 at 2.84, 4 at 2.86 and 2 at 2.90 Å) and 2 Mg at 2.90 Å [cuboctahedron]"}, "lowest_mixture_of_other_formulas": [{"formula": "Mg2Au9", "space_group": "C2/m", "share_of_atoms": 0.393, "formation_energy_eV_per_atom": -0.304, "structure_is_by_analogy": true}, {"formula": "CuAu2", "space_group": "I4/mmm", "share_of_atoms": 0.375, "formation_energy_eV_per_atom": -0.046, "structure_is_from": "Alexandria"}, {"formula": "Mg3Au10", "space_group": "P6_3/m", "share_of_atoms": 0.232, "formation_energy_eV_per_atom": -0.382, "structure_is_by_analogy": true}], "energy_above_that_mixture_meV_per_atom": 18}, "structure": {"cell": {"a": 4.048, "c": 8.145}, "sites": [["Mg", "1a", 0, 0, 0], ["Cu", "1b", 0, 0, 0.5], ["Au", "1c", 0.5, 0.5, 0], ["Au", "1d", 0.5, 0.5, 0.5], ["Au", "4i", 0, 0.5, 0.2548]], "relaxed_in": "r²SCAN", "before_relaxation": {"source": "a calculated one from the Alexandria database", "space_group": "P4/mmm", "cell": {"a": 4.11, "c": 8.197}, "sites": [["Mg", "1a", 0, 0, 0], ["Cu", "1b", 0, 0, 0.5], ["Au", "1c", 0.5, 0.5, 0], ["Au", "1d", 0.5, 0.5, 0.5], ["Au", "4i", 0, 0.5, 0.2548]]}}, "notes_on_the_results": {"notes": ["The relaxed crystal is itself among the listed phases, one from Alexandria.", "No lower state came from starting with parallel spins."]}, "run_times": {"relaxation_and_ground_state": ["The learned potential PET-MAD, first guess at the structure, which DFT may not use (8 atoms): 12 s on 4 vCPUs (AMD EPYC).", "Our DFT code, r²SCAN single point, 5 runs (8 atoms): from 7 s (216 k-points, light settings) to 19 s (648 k-points) on 4 vCPUs (AMD EPYC), summing to 64 s.", "Our DFT code, r²SCAN relaxation (8 atoms, 294 k-points, 5 steps): 17 s on 4 vCPUs (AMD EPYC).", "Our DFT code, r²SCAN relaxation (8 atoms, 648 k-points, 6 steps): 14 s on 16 vCPUs (AMD EPYC).", "Our DFT code, r²SCAN single point with band energies (8 atoms, 384 k-points, bands at 160 k-points): 17 s on 4 vCPUs (AMD EPYC).", "Our DFT code, r²SCAN single point with density of states (8 atoms, 128 k-points, 1,024-point k-mesh for the density of states): 17 s on 4 vCPUs (AMD EPYC).", "Our DFT code, r²SCAN+SOC single point with density of states (8 atoms, 128 k-points, 1,024-point k-mesh for the density of states): 19 s on 16 vCPUs (AMD EPYC).", "Together these used 17 vCPU-minutes."]}}